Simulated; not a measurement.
{"material": "Pnma NiSi(111) on C2/m Ni₃Sn₄(001)", "family": "joints between two conductors", "design": {"substrate": "Ni3Sn4", "film": "NiSi", "fit": 1}, "method": "One abrupt interface between two stoichiometric slabs in vacuum, at 0 K, with the film strained to the substrate. Indices are on the axes of each space group's standard setting. Each crystal was relaxed beforehand in r²SCAN+rVV10 in VASP. The learned potential PET-MAD ranked its faces and endings, and with D3 chose the arrangement, and but for magnetic metals and some other magnets set the film's thinning and inner displacements and each slab's far face, which DFT holds as they are. r²SCAN+rVV10 in our DFT code (PAW, 480 eV, dipole correction) relaxed up to 6 Å on each side of the interface, and the same atoms of each slab alone, for up to three pairs of endings. The values are those of the pair with the highest work of separation less the cost of its two cuts, which is the potential's less what the bare slabs gain in DFT.", "check_against_measurements": {"summary": "The works were compared with published values for 30 pairs. The 6 pairs of solid elements, whose values rest on estimated surface energies, were 0.27 J/m² off (root mean square), but the 24 of a metal on a carbide, nitride or boride, mostly measured as liquid drops and then raised by 28% (the median by which the solid metals' calculated surface energies exceed their liquids' measured surface tensions), were 1.3 J/m² too high on average, and their differences hardly beat predicting none (1.15 against 1.26 J/m²). The work functions of 41 faces, nearly all of elements, were 0.31 eV off, and 0.11 eV too low on average. Works between other compounds, and the distance, are unchecked. About a fifth of the library was added after this comparison: most of its magnets, ordered alloys and semimetals, every crystal of over 24 atoms, and those with Pr, Nd or a noble gas.", "properties": {"work of separation": {"bar": "missed, with an error in a change of 1.18 J/m², against a bar of 0.45 and 1.44 for predicting no change", "least_change_taken_as_resolved": "1.45 J/m²"}, "contact potential": {"bar": "missed, with an error in a change of 0.41 eV, against a bar of 0.30 and 0.82 for predicting no change", "least_change_taken_as_resolved": "0.45 eV"}}}, "warnings": ["Nothing tests how far the two crystals would react in time, or whether this interface could be grown. Other faces, endings or oxygen contents can give very different values."], "caution": "Some of these results are doubtful; see the notes after them.", "substrate": {"formula": "Ni3Sn4", "space_group": "C2/m", "lattice_lengths_A": [12.135, 4.041, 5.201], "face": "(001)", "cells_in_the_ending": 1, "outer_planes_before_relaxing": "NiSn, Sn at 0.7 Å, Ni at 1.7 Å, Sn at 2.6 Å", "on_the_relaxed_bare_face": "each element's outermost atom lies at a depth of 0.0 Å for Sn and 0.1 Å for Ni", "bare_work_function_eV": 4.43}, "film": {"formula": "NiSi", "space_group": "Pnma", "lattice_lengths_A": [5.109, 3.329, 5.567], "face": "(111)", "cells_in_the_ending": 1, "outer_planes_before_relaxing": "Ni₂, NiSi at 1.1 Å, NiSi₂ at 1.4 Å, Si at 1.8 Å", "on_the_relaxed_bare_face": "each element's outermost atom lies at a depth of 0.0 Å for Ni and 0.7 Å for Si", "note": "The lattice lengths are the unstrained crystal's, and the bare levels the strained film's.", "bare_work_function_eV": 4.5}, "fit": "2 cells of NiSi(111) on 3 of Ni₃Sn₄(001), with [01-1] along [1-10], in 73.6 Å² and 143 atoms; the film is strained by +0.4% and −3.5% in the plane and +1.3% along its normal", "values": {"work_of_separation_J_per_m2": 2.87, "shortest_distance_across_A": 2.25, "contact_potential_eV": 0.06}, "standard_errors": {}, "definitions": {"work_of_separation_J_per_m2": "The energy to part the interface into two relaxed slabs, with the film still strained.", "shortest_distance_across_A": "The shortest distance between an atom of the substrate and one of the film.", "contact_potential_eV": "The film's work function less the substrate's, on the bare faces that join."}, "search": ["the learned potential PET-MAD, with D3's dispersion, relaxed 48 placings of 3 pairs of endings, and has a work of separation of 3.07 J/m² for this one", "Ni₃Sn₄ ends, before relaxing and in one cell of its face, in NiSn, Sn at 0.7 Å, Ni at 1.7 Å, Sn at 2.6 Å", "NiSi ends, before relaxing and in one cell of its face, in Ni₂, NiSi at 1.1 Å, NiSi₂ at 1.4 Å, Si at 1.8 Å"], "other_endings": ["in the same DFT with NiSi ending in Ni, NiSi at 0.8 Å, NiSi₂ at 1.2 Å, Si at 1.5 Å (the cut goes through a plane of Ni₂, and leaves it partly filled, with Ni), which ranks 0.31 J/m² behind: contact potential +0.36 eV and work of separation 2.47 J/m², with a bare work function of 4.79 eV for NiSi and Si–Ni nearest across (its joined cell's furthest atom, of Ni, moved 0.94 Å)", "in the same DFT with NiSi ending in NiSi, NiSi₂ at 0.4 Å, Si at 0.8 Å, Ni₂ at 1.6 Å, which ranks 0.59 J/m² behind: contact potential +0.45 eV and work of separation 2.29 J/m², with a bare work function of 4.88 eV for NiSi and Si–Ni nearest across (its joined cell's furthest atom, of Ni, moved 1.43 Å; less sure, for a rearranged joined cell and the start of a reaction or of mixing)"], "bonding": "shortest distance across 2.25 Å (Si–Ni, the film's atom first); contacts within 1.17 times their covalent radii and 0.7 Å of both atoms' shortest: Si–Ni 4.1 per nm² at 2.25–2.48 Å, Ni–Ni 9.5 per nm² at 2.40–2.76 Å, Ni–Sn 19.0 per nm² at 2.53–2.94 Å, Si–Sn 4.1 per nm² at 2.77–2.91 Å", "structure": {"cell_A": [[2.02, 6.068, 0.0], [-10.102, 6.068, 0.0], [0.0, 0.0, 40.32]], "symbols": "Ni Sn Sn Ni Sn Sn Ni Ni Sn Sn Ni Sn Sn Ni Ni Sn Sn Ni Sn Sn Ni Ni Sn Sn Ni Sn Sn Ni Ni Sn Sn Ni Sn Sn Ni Ni Sn Sn Ni Sn Sn Ni Ni Sn Sn Ni Sn Sn Ni Ni Sn Sn Ni Sn Sn Ni Ni Sn Sn Ni Sn Sn Ni Si Ni Si Si Ni Si Ni Ni Si Ni Si Si Ni Si Ni Ni Si Ni Si Si Ni Si Ni Ni Si Ni Si Si Ni Si Ni Ni Si Ni Si Si Ni Si Ni Ni Si Ni Si Si Ni Si Ni Ni Si Ni Si Si Ni Si Ni Ni Si Ni Si Si Ni Si Ni Ni Si Ni Si Si Ni Si Ni Ni Si Ni Si Si Ni Si Ni Ni", "substrate_atoms": 63, "positions_from_the_learned_potential_A": [[-6.06, 6.63, 7.24], [-4.04, 8.22, 7.15], [-8.08, 5.04, 7.61], [-6.06, 8.8, 8.66], [-6.06, 6.43, 9.69], [-4.04, 9.26, 10.21], [-8.08, 4.87, 10.38], [-6.06, 5.28, 12.01], [-4.04, 6.98, 12.12], [-6.06, 9.78, 12.76], [-6.06, 7.43, 13.7], [-6.06, 5.09, 14.64], [-4.04, 7.88, 15.27], [-6.06, 9.58, 15.39], [-6.08, 3.87, 17.06], [-8.02, 5.58, 17.14], [-6.1, 8.37, 17.8], [-6.05, 6.02, 18.8], [-4.09, 9.64, 19.73], [-3.92, 6.42, 20.35], [-6.16, 7.92, 20.45], [-0.0, 0.56, 7.24], [-8.08, 8.22, 7.15], [-0.0, 5.04, 7.61], [-0.0, 2.74, 8.66], [0.0, 0.36, 9.69], [-8.08, 9.26, 10.21], [0.0, 4.87, 10.38], [-8.08, 11.34, 12.01], [-8.08, 6.98, 12.12], [-0.0, 3.71, 12.76], [-0.0, 1.36, 13.7], [-8.08, 11.15, 14.64], [-8.08, 7.88, 15.27], [0.0, 3.52, 15.39], [-8.05, 9.97, 17.02], [-0.01, 5.59, 17.09], [0.02, 2.39, 17.71], [-10.08, 6.11, 18.55], [-8.13, 9.96, 19.73], [-8.25, 6.45, 20.24], [0.13, 2.25, 20.24], [-2.02, 6.63, 7.24], [-2.02, 2.15, 7.15], [-4.04, 5.04, 7.61], [-4.04, 2.74, 8.66], [-2.02, 6.43, 9.69], [-2.02, 3.19, 10.21], [-4.04, 4.87, 10.38], [-2.02, 5.28, 12.01], [0.0, 6.98, 12.12], [-4.04, 3.71, 12.76], [-2.02, 7.43, 13.7], [-2.02, 5.09, 14.64], [-2.02, 1.81, 15.27], [-4.04, 3.52, 15.39], [-2.03, 3.91, 17.03], [-4.09, 5.59, 17.15], [-2.02, 8.42, 17.73], [-2.04, 6.08, 18.64], [-2.01, 3.8, 19.7], [0.06, 6.67, 20.03], [-1.98, 8.22, 20.29], [-5.36, 4.42, 33.17], [-3.65, 5.88, 32.94], [-5.2, 7.61, 32.92], [-7.52, 6.71, 32.86], [-2.96, 8.34, 32.63], [-7.15, 9.68, 32.45], [-4.96, 9.58, 31.75], [-5.88, 5.9, 31.43], [-3.6, 5.7, 30.72], [-7.9, 7.17, 30.48], [-3.2, 8.97, 30.4], [-5.63, 7.86, 30.29], [-6.99, 9.63, 30.08], [-7.25, 5.0, 29.91], [-5.0, 4.82, 29.18], [-3.92, 7.22, 28.92], [-7.74, 7.0, 28.21], [-5.97, 8.46, 27.98], [-3.3, 4.13, 27.83], [-3.71, 9.18, 27.77], [-7.1, 4.86, 27.62], [-5.33, 6.31, 27.39], [-3.08, 6.11, 26.67], [-4.02, 2.44, 26.38], [-5.8, 8.29, 25.74], [-6.06, 3.67, 25.44], [-7.44, 5.4, 25.37], [-3.84, 4.42, 25.22], [-5.2, 6.17, 25.12], [-3.38, 7.58, 24.83], [-7.25, 7.37, 24.22], [-6.14, 9.66, 23.95], [-6.02, 3.7, 22.98], [-4.18, 5.18, 22.98], [-5.48, 7.27, 22.74], [-7.94, 5.65, 22.93], [-3.23, 7.54, 22.6], [-3.69, 3.06, 22.33], [-6.1, 10.11, 21.42], [-6.12, 5.5, 21.42], [0.7, 4.42, 33.17], [-9.71, 5.88, 32.94], [-1.16, 1.54, 32.92], [-1.46, 6.71, 32.86], [-9.02, 8.34, 32.63], [-3.11, 3.61, 32.45], [-0.92, 3.52, 31.75], [0.18, 5.9, 31.43], [-7.64, 11.77, 30.72], [-1.84, 7.17, 30.48], [0.84, 2.9, 30.4], [-1.59, 1.79, 30.29], [-2.95, 3.56, 30.08], [-1.19, 5.0, 29.91], [1.06, 4.82, 29.18], [0.12, 1.16, 28.92], [-1.68, 7.0, 28.21], [-1.93, 2.39, 27.98], [-7.34, 10.2, 27.83], [0.33, 3.11, 27.77], [-1.03, 4.86, 27.62], [0.73, 6.31, 27.39], [-9.15, 6.08, 26.69], [-8.08, 8.48, 26.43], [-1.79, 2.23, 25.68], [-0.04, 3.68, 25.48], [-1.39, 5.5, 25.29], [-7.86, 10.41, 25.25], [0.88, 6.11, 25.11], [-9.5, 7.58, 24.92], [-1.09, 7.42, 24.04], [-2.15, 3.77, 23.91], [0.12, 3.35, 23.22], [-8.13, 10.82, 22.97], [0.52, 6.4, 22.75], [-1.92, 5.67, 22.69], [-9.41, 7.29, 22.64], [-7.58, 8.66, 22.29], [-1.57, 2.41, 21.92], [-0.3, 4.62, 21.47]], "relaxed_positions_A": [[-6.06, 6.63, 7.24], [-4.04, 8.22, 7.15], [-8.08, 5.04, 7.61], [-6.06, 8.8, 8.66], [-6.06, 6.43, 9.69], [-4.04, 9.26, 10.21], [-8.08, 4.87, 10.38], [-6.06, 5.28, 12.01], [-4.04, 6.98, 12.12], [-6.06, 9.78, 12.76], [-6.06, 7.43, 13.7], [-6.06, 5.09, 14.64], [-4.04, 7.88, 15.27], [-6.06, 9.58, 15.39], [-6.08, 3.89, 17.07], [-8.03, 5.58, 17.13], [-6.11, 8.38, 17.81], [-6.05, 6.01, 18.78], [-4.08, 9.62, 19.72], [-3.91, 6.37, 20.36], [-6.18, 7.88, 20.46], [-0.0, 0.56, 7.24], [-8.08, 8.22, 7.15], [-0.0, 5.04, 7.61], [-0.0, 2.74, 8.66], [0.0, 0.36, 9.69], [-8.08, 9.26, 10.21], [0.0, 4.87, 10.38], [-8.08, 11.34, 12.01], [-8.08, 6.98, 12.12], [0.0, 3.71, 12.76], [0.0, 1.36, 13.7], [-8.08, 11.15, 14.64], [-8.08, 7.88, 15.27], [0.0, 3.52, 15.39], [-8.06, 9.99, 17.03], [-0.01, 5.6, 17.07], [0.01, 2.4, 17.72], [-10.09, 6.1, 18.54], [-8.13, 9.95, 19.75], [-8.27, 6.41, 20.25], [0.12, 2.23, 20.26], [-2.02, 6.63, 7.24], [-2.02, 2.15, 7.15], [-4.04, 5.04, 7.61], [-4.04, 2.74, 8.66], [-2.02, 6.43, 9.69], [-2.02, 3.19, 10.21], [-4.04, 4.87, 10.38], [-2.02, 5.28, 12.01], [0.0, 6.98, 12.12], [-4.04, 3.71, 12.76], [-2.02, 7.43, 13.7], [-2.02, 5.09, 14.64], [-2.02, 1.81, 15.27], [-4.04, 3.52, 15.39], [-2.02, 3.94, 17.05], [-4.09, 5.6, 17.14], [-2.01, 8.43, 17.74], [-2.04, 6.07, 18.64], [-2.02, 3.79, 19.72], [0.07, 6.63, 20.04], [-1.97, 8.2, 20.29], [-5.36, 4.45, 33.21], [-3.65, 5.91, 32.98], [-5.2, 7.64, 32.96], [-7.52, 6.74, 32.9], [-2.96, 8.37, 32.67], [-7.14, 9.71, 32.49], [-4.96, 9.61, 31.79], [-5.88, 5.93, 31.48], [-3.6, 5.73, 30.76], [-7.9, 7.2, 30.53], [-3.2, 9.0, 30.44], [-5.63, 7.89, 30.33], [-6.99, 9.66, 30.13], [-7.25, 5.03, 29.95], [-5.0, 4.85, 29.22], [-3.92, 7.25, 28.96], [-7.74, 7.03, 28.25], [-5.97, 8.49, 28.02], [-3.3, 4.16, 27.87], [-3.71, 9.21, 27.81], [-7.09, 4.89, 27.66], [-5.33, 6.34, 27.43], [-3.08, 6.13, 26.71], [-4.02, 2.46, 26.42], [-5.8, 8.3, 25.76], [-6.05, 3.68, 25.45], [-7.43, 5.41, 25.38], [-3.84, 4.43, 25.26], [-5.18, 6.19, 25.16], [-3.37, 7.6, 24.88], [-7.23, 7.36, 24.24], [-6.14, 9.67, 23.97], [-6.04, 3.65, 22.98], [-4.19, 5.14, 22.98], [-5.49, 7.23, 22.75], [-7.92, 5.63, 22.92], [-3.24, 7.49, 22.65], [-3.71, 3.02, 22.34], [-6.07, 10.07, 21.43], [-6.11, 5.48, 21.42], [0.71, 4.45, 33.21], [-9.71, 5.91, 32.98], [-1.15, 1.57, 32.96], [-1.46, 6.74, 32.9], [-9.02, 8.37, 32.67], [-3.1, 3.64, 32.49], [-0.92, 3.55, 31.79], [0.19, 5.93, 31.48], [-7.64, 11.8, 30.76], [-1.84, 7.2, 30.53], [0.84, 2.93, 30.44], [-1.59, 1.82, 30.33], [-2.95, 3.59, 30.13], [-1.19, 5.03, 29.95], [1.06, 4.85, 29.22], [0.12, 1.19, 28.96], [-1.68, 7.03, 28.25], [-1.93, 2.42, 28.02], [-7.34, 10.23, 27.87], [0.33, 3.14, 27.81], [-1.03, 4.89, 27.66], [0.73, 6.34, 27.43], [-9.15, 6.1, 26.72], [-8.07, 8.5, 26.47], [-1.79, 2.22, 25.71], [-0.04, 3.69, 25.52], [-1.39, 5.48, 25.32], [-7.86, 10.42, 25.27], [0.88, 6.12, 25.14], [-9.49, 7.6, 24.95], [-1.08, 7.4, 24.05], [-2.17, 3.76, 23.94], [0.11, 3.32, 23.25], [-8.13, 10.81, 22.98], [0.54, 6.39, 22.76], [-1.92, 5.64, 22.73], [-9.4, 7.29, 22.67], [-7.58, 8.65, 22.3], [-1.59, 2.39, 21.96], [-0.3, 4.59, 21.49]], "largest_force_eV_per_A": 0.013}, "notes_on_the_results": {"warnings": ["The joined cell has rearranged, moving an atom of Ni in NiSi by 1.7 Å, and another search could end elsewhere."]}, "run_times": ["structure search with the learned potential PET-MAD and D3 (143 atoms): 290 s on 16 vCPUs (Intel Xeon).", "r²SCAN+rVV10 relaxation of a slab in our DFT code, 7 runs (63 to 143 atoms): 158 to 1,034 s each on 16 vCPUs (Intel Xeon).", "r²SCAN+rVV10 single point of a slab in our DFT code, 3 runs (143 atoms): 284 to 386 s each on 60 vCPUs (Intel Xeon).", "r²SCAN+rVV10 single point of a slab in our DFT code, 4 runs (63 to 80 atoms): 134 to 201 s each on 16 vCPUs (Intel Xeon)."]}